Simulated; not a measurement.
{"formula": "C8H7N3O4", "space_group": "P-1", "property": "refractive index and optical absorption", "method": {"name": "r²SCAN+rVV10 by independent particles, moved to HSE06's gap, without excitons, local fields, phonons or spin–orbit coupling", "program": "dft", "known_error": "In our tests on three crystals of molecules or rare-gas atoms the refractive index was 6 to 9% too high, partly because their relaxed cells are denser than the measured ones."}, "notes": ["Local fields, which are strong in a molecule or a molecular ion, would lower the index most along its bonds, and can halve the birefringence, though they hardly changed a carbonate's.", "The onsets rest on HSE06's gap, which is too narrow in such crystals, and leave out excitons, which lower a real edge and so take back much of that error, or reverse it. In our two tests, that gap lay 0.3 and 0.4 eV above the measured edge of absorption.", "Coordinates of k are in the reciprocal axes of the conventional cell.", "The remaining notes are on the crystal's structure and ground state.", "In a crystal of molecules, the gap in r²SCAN+rVV10 was typically 35 to 45% narrower than by G₀W₀ in our tests."], "structure": {"cell": {"a": 5.258, "b": 8.013, "c": 9.974, "alpha": 90.3, "beta": 81.85, "gamma": 77.85}, "sites": [["C", "2i", 0.0085, 0.1552, 0.3231], ["C", "2i", 0.0503, 0.6542, 0.3059], ["C", "2i", 0.173, 0.7076, 0.1775], ["C", "2i", 0.2272, 0.237, 0.1187], ["C", "2i", 0.2749, 0.5265, 0.3222], ["C", "2i", 0.4175, 0.5738, 0.1946], ["C", "2i", 0.4348, 0.0213, 0.25], ["C", "2i", 0.4518, 0.123, 0.1372], ["H", "2i", 0.1557, 0.6583, 0.8066], ["H", "2i", 0.2059, 0.8954, 0.5024], ["H", "2i", 0.2121, 0.3554, 0.5381], ["H", "2i", 0.2123, 0.3203, 0.0335], ["H", "2i", 0.3682, 0.7283, 0.5962], ["H", "2i", 0.3698, 0.8888, 0.9345], ["H", "2i", 0.3984, 0.0774, 0.7329], ["O", "2i", 0.1018, 0.8143, 0.0957], ["O", "2i", 0.1817, 0.2912, 0.6252], ["O", "2i", 0.3347, 0.4135, 0.4064], ["O", "2i", 0.3592, 0.4787, 0.8668], ["N", "2i", 0.0087, 0.2504, 0.2101], ["N", "2i", 0.2038, 0.8192, 0.5848], ["N", "2i", 0.2215, 0.0361, 0.3414]], "relaxed_in": "r²SCAN+rVV10", "starting_structure": "a measured one from the Crystallography Open Database"}, "values": {"refractive_index_at_long_wavelengths": 1.81, "electronic_permittivity": 3.27, "refractive_index_at_589_nm": 1.86, "refractive_index_at_589_nm_by_polarisation": {"at 41° from b": 1.47, "at 45° from c": 2.01, "at 38° from a": 2.04}, "birefringence_at_long_wavelengths": 0.514, "birefringence_at_589_nm": 0.572, "abbe_number": 19, "onset_of_direct_absorption_at_1_per_μm_eV": 3.72, "onset_above_band_gap_eV": 0.34, "onset_of_direct_absorption_at_10_per_μm_eV": 4.63, "direct_absorption_at_589_nm_per_μm": 0, "efficiency_of_an_ideal_solar_cell_0.5_μm_thick_by_direct_absorption_percent": 1.0}, "ground_state": {"method": "r²SCAN+rVV10", "program": "dft", "energy_above_hull_meV_per_atom": 257, "magnetic_order": "none"}, "notes_on_the_results": {"notes": ["Every transition is moved up by 1.16 eV, which makes the least direct gap 3.41 eV, as in HSE06. That is also its band gap, to within 0.02 eV.", "The transition across r²SCAN+rVV10's least direct gap, at a point near k = (0.52, 0.28, 0.47), is forbidden or nearly so: its Kane energy 2|p|²/m is under 0.01 eV. The first transition at that point whose mean Kane energy is 1 eV or more lies 1.44 eV higher.", "Direct absorption that is under 1 per μm, but can still matter in a thick piece, begins at the least direct gap of 3.41 eV.", "Some polarisation reaches 1 per μm at 3.43 eV, and at 4.64 eV all of them do, a spread of 1.22 eV. The first polarisation lies at 45° from c and the last at 41° from b, 80° apart. In between, the strongest absorption falls back to 1.4 per μm, at 3.66 eV.", "Up to 10 eV, the mean ε₂, smoothed by 0.1 eV, has peaks of 0.49 at 3.9 eV, 5.3 at 5.4 eV, 1.8 at 7.5 eV and 2.5 at 8.6 eV.", "The remaining notes are on the crystal's structure and ground state.", "Its volume ends 6% smaller than in the measured structure from which it began. The calculation leaves out thermal and zero-point expansion."]}, "run_times": {"this_property": ["HSE06 single point with band energies (44 atoms, 30 k-points, bands at 8 k-points): 31 s on 32 vCPUs (Intel Xeon).", "r²SCAN+rVV10 single point with independent-particle optics (44 atoms, 48 k-points, 24-point k-mesh for the optics, 180 bands, k·p interpolation between the k-points): 29 s on 16 vCPUs (AMD EPYC).", "r²SCAN+rVV10 single point with independent-particle optics (44 atoms, 48 k-points, 1 k-point for the optics, 57 empty bands): 37 s on 16 vCPUs (AMD EPYC).", "Together these used 34 vCPU-minutes."]}}